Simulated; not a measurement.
{"material": "amorphous Sb₄₆Te₅₄", "family": "selector and phase-change alloys", "design": {"base": "Te", "second": "Sb", "second_percent": 46, "third": null, "third_percent": 0, "fourth": null, "fourth_percent": 0}, "nominal_atomic_percent": {"Sb": 46.0, "Te": 54.0}, "method": "One cell of this glass, which learned potentials quenched from the melt and DFT then relaxed. One cell's values scatter about the glass's. The melts were cooled under a load, which was chosen to bring six trial glasses near their measured densities. So fast a quench leaves more disorder than a real glass has, and the composition may really crystallise or unmix. VASP then calculated the cells in r²SCAN+rVV10 at one k-point, without spin. A cell counts as relaxed if no force is over 0.15 eV/Å. A learned potential proposes how the ions follow a strain or a field, and directions in which it slides are pinned. That can leave one cell's modulus a fifth too high. The moduli are Voigt's averages, an upper bound. Neighbours are counted within 0.4 Å of the sum of their covalent radii but not across four-membered rings, and their means are over the atoms. The mean bond length averages each kind of bond's median. The formation energy is from the elements' crystals and molecules, whose runs had their own cutoff and k-meshes, with no correction. The electrons' responses are plain r²SCAN's. The spectrum is of independent electrons on a finer mesh, with the empty bands raised by HSE06's shift. Tauc's line is fitted where α is 100,000 to 400,000 per cm. The index is at 1550 nm, from that spectrum alone. The index leaves out the defects' absorption, below the Tauc gap or under 0.25 eV in r²SCAN. A nearly gapless cell's index can be a fifth from the others'.", "check_against_measurements": {"summary": "Against measurements on chalcogenide films and glasses, this method's mean error, and its root-mean-square error in a change, were: density 3% low and 4% (32 cases, and 1 with no value); Young's modulus 14% low and 20% (32 cases); index 7% high and 11% (18 cases); dielectric constant κ 4% high and 24% (8 cases, and 2 with no value); Tauc gap 22% low and 29% (27 cases). Over amorphous materials of all sorts, they were 1% high and 2% for 50 bond lengths, and 1% high and 13% for 53 coordination numbers. Between like materials the Tauc gap did no better than predicting no change. There were too few cases to judge dielectric constant κ. No formation energy or thermal conductivity was compared.", "properties": {"density": {"bar": "met", "least_change_taken_as_resolved": "10%"}, "Young's modulus": {"bar": "missed, with an error in a change of 20%, against a bar of 13% and 44% for predicting no change", "least_change_taken_as_resolved": "22%"}, "refractive index": {"bar": "missed, with an error in a change of 11%, against a bar of 3.5% and 22% for predicting no change", "least_change_taken_as_resolved": "13%"}, "mean bond length": {"bar": "missed, with an error in a change of 2.7% among films, against a bar of 2% and 22% for predicting no change", "least_change_taken_as_resolved": "4%"}, "mean coordination number": {"bar": "missed, with an error in a change of 13% (15% among films), against a bar of 10% and 69% for predicting no change", "least_change_taken_as_resolved": "17%"}}, "failed": {"Tauc gap, between like materials": "an error in a change of 29%, against a bar of 9% and 24% for predicting no change"}}, "atoms_in_the_cell": {"Sb": 46, "Te": 54}, "density_g_per_cm3": 5.861, "youngs_modulus_gpa": 18.179, "mean_coordination": 2.68, "mean_bond_length_angstrom": 2.897, "formation_energy_ev_per_atom": 0.016, "bulk_modulus_gpa": 17.323, "shear_modulus_gpa": 6.86, "failures": [], "structure_from_the_learned_potential": {"cubic_cell_side_angstrom": 14.996, "positions_angstrom": {"Sb": [[6.595, 12.555, 4.238], [10.895, 2.901, 9.454], [1.408, 5.08, 11.963], [2.248, 7.355, 0.224], [0.813, 0.1, 0.724], [4.113, 14.148, 9.828], [13.338, 10.826, 10.208], [2.898, 1.815, 4.166], [14.313, 5.482, 8.059], [9.84, 6.583, 10.712], [7.672, 4.594, 7.309], [12.859, 3.581, 0.368], [14.933, 11.172, 3.773], [0.553, 2.789, 7.843], [2.862, 7.21, 10.575], [5.724, 0.326, 1.698], [8.721, 10.835, 5.163], [12.207, 14.212, 3.369], [10.184, 5.823, 13.52], [8.006, 1.98, 4.29], [7.452, 7.2, 1.144], [9.266, 10.516, 12.396], [2.045, 0.533, 11.528], [7.339, 7.861, 11.493], [8.055, 14.906, 7.977], [14.384, 11.014, 13.9], [12.901, 8.118, 4.921], [5.046, 9.987, 2.845], [0.075, 14.446, 9.617], [2.646, 12.5, 6.712], [2.544, 3.291, 0.325], [12.386, 7.299, 1.499], [3.001, 11.488, 0.787], [8.746, 11.481, 1.189], [5.186, 3.037, 7.627], [14.713, 14.989, 4.74], [13.839, 5.353, 4.878], [9.654, 0.931, 14.963], [8.701, 11.883, 9.908], [11.002, 4.611, 4.689], [1.291, 8.743, 4.642], [5.496, 5.912, 10.202], [11.89, 14.008, 7.963], [0.745, 9.297, 7.456], [5.121, 10.33, 9.204], [6.295, 2.374, 13.051]], "Te": [[3.99, 1.026, 14.294], [10.196, 7.36, 4.875], [6.197, 1.442, 9.827], [3.973, 5.203, 13.833], [2.704, 3.104, 10.378], [10.986, 2.821, 13.23], [9.486, 2.147, 6.921], [3.678, 9.793, 5.671], [2.503, 0.397, 7.607], [13.28, 1.847, 6.298], [10.59, 5.075, 1.745], [11.77, 9.227, 11.949], [13.849, 1.971, 10.169], [11.373, 1.824, 2.665], [9.953, 13.744, 5.876], [3.963, 7.24, 2.439], [8.387, 14.051, 2.472], [0.286, 2.102, 2.849], [1.592, 12.806, 13.68], [2.452, 4.077, 5.719], [13.114, 8.287, 7.74], [10.707, 10.848, 3.115], [3.522, 9.212, 13.452], [9.839, 8.435, 0.065], [0.256, 9.487, 1.189], [13.719, 5.605, 10.779], [6.154, 9.454, 0.003], [14.62, 12.165, 6.559], [13.338, 13.729, 0.81], [11.318, 5.174, 7.695], [13.333, 6.223, 14.002], [7.141, 8.552, 4.082], [8.398, 4.098, 10.446], [5.77, 6.844, 7.602], [10.103, 14.886, 10.07], [11.164, 11.28, 8.381], [7.891, 9.312, 8.861], [2.304, 11.767, 9.458], [2.128, 12.947, 3.179], [14.725, 5.612, 2.235], [4.425, 3.493, 2.476], [10.406, 12.502, 14.113], [7.298, 5.644, 13.68], [5.75, 0.928, 5.739], [5.71, 12.364, 7.273], [14.948, 1.901, 13.658], [13.278, 13.239, 11.659], [5.84, 11.937, 11.403], [2.052, 6.649, 7.926], [7.801, 0.019, 12.897], [5.433, 12.885, 0.109], [7.468, 2.601, 0.821], [7.309, 4.682, 4.426], [0.737, 9.192, 12.182]]}}, "structure_relaxed_by_dft": {"cubic_cell_side_angstrom": 15.24, "positions_angstrom": {"Sb": [[6.645, 12.663, 4.539], [11.249, 2.766, 9.049], [1.456, 5.371, 12.09], [2.278, 7.563, 0.27], [0.936, 0.045, 0.747], [4.245, 14.52, 10.239], [13.483, 11.013, 10.379], [2.756, 1.842, 4.228], [14.715, 5.641, 8.112], [10.036, 6.63, 10.98], [7.833, 4.81, 7.343], [12.737, 2.964, 0.547], [0.024, 11.524, 4.013], [0.458, 2.817, 8.015], [3.098, 7.364, 10.686], [5.645, 0.203, 1.675], [8.851, 10.949, 5.276], [12.493, 14.265, 3.322], [10.287, 5.658, 13.707], [7.653, 2.318, 4.284], [7.653, 7.221, 1.143], [9.399, 10.644, 12.647], [1.742, 0.757, 11.744], [7.47, 7.779, 11.701], [8.179, 15.219, 7.761], [14.782, 11.198, 14.151], [12.95, 8.686, 4.781], [5.195, 10.146, 2.953], [14.768, 15.181, 9.922], [2.954, 12.879, 6.922], [2.549, 3.377, 0.417], [12.787, 7.038, 1.239], [3.051, 11.662, 0.892], [8.436, 11.923, 1.221], [5.381, 3.276, 7.929], [14.873, 0.111, 4.753], [14.538, 6.211, 4.836], [9.533, 0.409, 15.183], [8.735, 11.978, 10.166], [11.893, 4.69, 4.978], [1.377, 9.049, 4.915], [5.618, 5.904, 10.287], [12.034, 14.066, 8.019], [0.749, 9.55, 7.696], [5.198, 10.354, 9.515], [6.397, 2.284, 13.314]], "Te": [[3.939, 1.127, 14.481], [10.548, 7.258, 4.594], [6.551, 1.477, 9.817], [3.956, 5.325, 14.231], [2.575, 3.246, 10.551], [11.125, 2.108, 13.621], [9.506, 2.226, 6.447], [3.804, 10.133, 5.819], [2.842, 0.463, 8.072], [13.414, 1.946, 6.375], [11.055, 4.869, 1.908], [11.962, 9.455, 12.196], [13.655, 2.449, 10.673], [11.202, 1.472, 2.66], [10.245, 13.848, 5.846], [3.888, 7.486, 2.575], [8.251, 14.344, 2.795], [0.129, 2.128, 2.774], [1.73, 13.042, 13.97], [2.109, 3.98, 5.901], [13.333, 8.554, 7.625], [10.494, 10.949, 2.971], [3.63, 9.403, 13.705], [10.109, 8.161, 15.115], [0.472, 9.885, 1.267], [14.231, 6.295, 10.757], [6.392, 9.514, 0.142], [15.14, 12.56, 6.729], [13.697, 13.927, 0.785], [11.766, 5.324, 7.841], [13.373, 5.733, 14.09], [7.234, 8.675, 4.228], [9.074, 3.955, 10.533], [5.911, 6.995, 7.741], [10.131, 15.088, 9.901], [11.303, 11.363, 8.58], [8.009, 9.349, 9.157], [2.558, 12.157, 9.655], [2.217, 13.25, 3.241], [0.047, 5.796, 2.169], [4.262, 3.648, 2.671], [10.458, 12.623, 14.465], [7.326, 5.617, 13.983], [5.548, 1.243, 5.89], [5.978, 12.328, 7.526], [0.002, 1.748, 13.838], [13.41, 13.481, 11.821], [6.051, 11.992, 11.631], [2.217, 6.945, 8.004], [7.772, 15.107, 12.93], [5.539, 13.184, 15.223], [7.438, 2.404, 0.727], [7.291, 5.082, 4.531], [1.02, 9.462, 12.409]]}}, "run_times": ["melt and quench on a learned NEP in LAMMPS, and an anneal on PET-MAD-S 1.6, 6 runs (100 atoms): 1,187 to 1,518 s each on 4 vCPUs (AMD EPYC).", "r²SCAN+rVV10 relaxation in VASP, 6 runs (100 atoms): 780 to 1,981 s each on 16 vCPUs (AMD EPYC, Intel Xeon).", "r²SCAN response to a field in VASP, 2 runs (100 atoms): 5,976 to 6,440 s each on 16 vCPUs (AMD EPYC).", "r²SCAN+rVV10 force constants in VASP, 2 runs (100 atoms): 535 to 867 s each on 16 vCPUs (AMD EPYC).", "r²SCAN+rVV10 elastic constants in VASP, 6 runs (100 atoms): 1,031 to 1,625 s each on 16 vCPUs (AMD EPYC, Intel Xeon).", "HSE06 levels in VASP, 4 runs (100 atoms): 154 to 185 s each on 16 vCPUs (AMD EPYC, Intel Xeon).", "r²SCAN optical spectrum in VASP, 4 runs (100 atoms): 399 to 781 s each on 16 vCPUs (AMD EPYC, Intel Xeon).", "r²SCAN response to a field in VASP, with no result, 2 runs: 60 to 122 s each on 16 vCPUs (AMD EPYC, Intel Xeon)."]}